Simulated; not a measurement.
{"material": "amorphous Sm₀.₉Ti₀.₁O₁.₅₅ on Si", "family": "amorphous insulators on silicon, germanium and other cubic channels", "design": {"channel": "Si", "host": "Sm", "guest": "Ti", "share": 0.1, "nitrogen": 0}, "what": "one cell of amorphous Sm₀.₉Ti₀.₁O₁.₅₅", "formula": "Sm34Ti4O59", "method": "Quenched from the melt with the learned potential PET-MAD, which also gave the vibrations, and relaxed with its cell in r²SCAN (our DFT code). The gap with vibrations is from one snapshot, so its difference from the gap at rest is noisy. A gap is at Γ. It passes over one filled level for every 20 anions, and up to as many empty ones that are spread over fewer than ten atoms. The optical permittivity is from r²SCAN in VASP.", "check_against_measurements": {"summary": "This method failed its check, against internal photoemission from one group on 12 channels and photoemission from seven groups on silicon. Between channels, a change in the insulator's conduction edge over the channel's valence edge was 0.68 eV off (root mean square), where 0.5 was allowed and predicting no change gives 0.70. A change of insulator was 0.69 eV off for electrons, against 0.64, and 0.87 for holes, against 0.92. Without silica, both were about twice as far off as predicting no change. Against internal photoemission, the conduction edges of insulators other than silica lay 0.5 eV too low on silicon, on average, and 0.5 eV too high on germanium. Barriers for holes were 0.7 eV too high on average, and Al₂O₃'s and HfO₂'s on silicon 0.9 to 2.3 eV too high. Nine of the alloy channels weren't compared, SiGe among them. The channel's gap, which the barrier for electrons subtracts, is unchecked, as are the density, the permittivity and the bonds.", "properties": {}}, "known_limit": "Where our DFT code holds a lanthanide's 4f shell in the core, it uses pslibrary's PAW files with an added f projector. That projector was set by agreement with VASP, so a repeat in VASP isn't wholly independent.", "caveats": ["The learned potential treated Sm as Y. DFT has Sm with its 4f shell in the core, so the edges leave out any 4f levels.", "By our own rule, a cell is partly crystallised if its cations' strongest Bragg peak is over half a perfect crystal's. Glassy ones have 0.15 to 0.4 of it, and some lie between.", "The hybrid's gaps of these glasses can miss those of real films by about 2 eV either way. Silica's is 9.9 eV against a measured 8.9 (Afanas'ev and Stesmans, 2000)."], "quench_ps": 13.8, "partly_crystallised": false, "density_g_cm3": 6.526, "optical_permittivity_zz": 3.905, "gap_ev": {"r2scan": 3.923, "hse06": 4.7, "dielectric_dependent_pbe0": 5.503, "dielectric_dependent_pbe0_with_vibrations": 5.607}, "cations": {"Sm": {"anions_around": 6.088, "median_bond_angstrom": 2.345}, "Ti": {"anions_around": 5.0, "median_bond_angstrom": 1.896}}, "largest_force_left_ev_angstrom": 0.018, "structure_from_learned_potential": {"lattice_angstrom": [[11.391, 0.0, 0.0], [0.0, 11.391, 0.0], [0.0, 0.0, 11.391]], "sites_fractional": [["Sm", 0.4704, 0.4708, 0.072], ["O", 0.1008, 0.0045, 0.4948], ["Sm", 0.8361, 0.479, 0.5966], ["O", 0.3689, 0.2285, 0.6432], ["O", 0.5692, 0.9239, 0.7123], ["O", 0.8517, 0.3745, 0.9958], ["Sm", 0.6528, 0.0281, 0.1231], ["Sm", 0.1686, 0.918, 0.823], ["Sm", 0.2127, 0.2536, 0.0212], ["Sm", 0.6972, 0.8301, 0.5948], ["Sm", 0.7713, 0.548, 0.0426], ["Sm", 0.4625, 0.0532, 0.6259], ["Sm", 0.0555, 0.2426, 0.6844], ["O", 0.0605, 0.6202, 0.8403], ["O", 0.9654, 0.5378, 0.4659], ["O", 0.9139, 0.7287, 0.2599], ["Ti", 0.6873, 0.4108, 0.3382], ["O", 0.4341, 0.4286, 0.7721], ["Sm", 0.9033, 0.7278, 0.82], ["O", 0.1859, 0.0474, 0.9744], ["O", 0.6404, 0.8652, 0.2154], ["O", 0.161, 0.0224, 0.2472], ["O", 0.0217, 0.8469, 0.9416], ["O", 0.2912, 0.8111, 0.9348], ["Sm", 0.0028, 0.9326, 0.3203], ["O", 0.625, 0.626, 0.1504], ["Sm", 0.9808, 0.7183, 0.5153], ["Ti", 0.9626, 0.2528, 0.4137], ["O", 0.0729, 0.8241, 0.6618], ["Sm", 0.8707, 0.2662, 0.1519], ["O", 0.8665, 0.8774, 0.4764], ["O", 0.8039, 0.4562, 0.2284], ["O", 0.1868, 0.4063, 0.6514], ["O", 0.6191, 0.1748, 0.7387], ["O", 0.1355, 0.7694, 0.1416], ["Sm", 0.5961, 0.553, 0.8024], ["O", 0.5031, 0.6615, 0.9246], ["O", 0.3516, 0.617, 0.119], ["O", 0.0248, 0.216, 0.0498], ["Ti", 0.3015, 0.3447, 0.7392], ["Sm", 0.4543, 0.8141, 0.8161], ["O", 0.7787, 0.1188, 0.9707], ["O", 0.921, 0.3623, 0.7454], ["O", 0.3637, 0.7465, 0.4454], ["Sm", 0.9788, 0.0497, 0.9756], ["O", 0.7932, 0.5699, 0.8502], ["O", 0.8224, 0.7451, 0.0146], ["Sm", 0.2209, 0.1182, 0.3959], ["O", 0.6773, 0.4177, 0.6858], ["O", 0.4148, 0.4619, 0.5173], ["Sm", 0.2329, 0.8651, 0.5364], ["O", 0.5484, 0.6942, 0.674], ["O", 0.9171, 0.1226, 0.333], ["O", 0.5643, 0.9237, 0.9649], ["O", 0.6093, 0.012, 0.4936], ["O", 0.7069, 0.1829, 0.2322], ["O", 0.0061, 0.3345, 0.2817], ["Sm", 0.7332, 0.1411, 0.4284], ["O", 0.1075, 0.2579, 0.4903], ["O", 0.1848, 0.444, 0.9832], ["O", 0.8138, 0.9063, 0.7432], ["O", 0.9288, 0.9376, 0.1366], ["Sm", 0.9514, 0.9867, 0.6211], ["O", 0.4914, 0.0584, 0.2201], ["Sm", 0.7233, 0.7101, 0.2915], ["Sm", 0.5092, 0.762, 0.0883], ["Sm", 0.5, 0.6283, 0.5036], ["O", 0.1201, 0.784, 0.3988], ["Sm", 0.53, 0.3331, 0.6046], ["Sm", 0.6818, 0.0162, 0.8321], ["O", 0.3256, 0.9222, 0.705], ["Sm", 0.2394, 0.4111, 0.4568], ["O", 0.182, 0.53, 0.3227], ["Sm", 0.2603, 0.6963, 0.2834], ["O", 0.6751, 0.5384, 0.4306], ["Sm", 0.4935, 0.9121, 0.3541], ["O", 0.9872, 0.5871, 0.0743], ["O", 0.5967, 0.2802, 0.4293], ["Sm", 0.2465, 0.9273, 0.1074], ["O", 0.3883, 0.2983, 0.0943], ["O", 0.612, 0.77, 0.4329], ["O", 0.032, 0.0677, 0.7786], ["O", 0.5633, 0.4137, 0.2363], ["O", 0.3815, 0.8387, 0.2123], ["O", 0.6224, 0.429, 0.9548], ["Sm", 0.9972, 0.5302, 0.2698], ["O", 0.818, 0.334, 0.437], ["O", 0.8295, 0.6746, 0.6311], ["O", 0.3196, 0.2721, 0.357], ["Sm", 0.7406, 0.3119, 0.8486], ["Sm", 0.4766, 0.2428, 0.2597], ["Sm", 0.0086, 0.4532, 0.9065], ["O", 0.2017, 0.2562, 0.8281], ["Ti", 0.9552, 0.779, 0.0921], ["O", 0.9005, 0.1643, 0.5658], ["O", 0.3574, 0.004, 0.4686], ["Sm", 0.1908, 0.6411, 0.9956]]}, "structure_after_r2scan": {"lattice_angstrom": [[11.422, 0.032, 0.037], [0.032, 11.842, 0.269], [0.037, 0.269, 11.758]], "sites_fractional": [["Sm", 0.4721, 0.4786, 0.0827], ["O", 0.0991, 0.9955, 0.4888], ["Sm", 0.8296, 0.4803, 0.5956], ["O", 0.3556, 0.2349, 0.6514], ["O", 0.565, 0.9239, 0.7082], ["O", 0.8678, 0.3806, 0.0032], ["Sm", 0.6784, 0.0119, 0.1209], ["Sm", 0.1658, 0.9212, 0.8237], ["Sm", 0.2152, 0.2627, 0.0249], ["Sm", 0.6907, 0.83, 0.5924], ["Sm", 0.7749, 0.5498, 0.0454], ["Sm", 0.4567, 0.0538, 0.617], ["Sm", 0.057, 0.2435, 0.6842], ["O", 0.0702, 0.6277, 0.8435], ["O", 0.9455, 0.5542, 0.4562], ["O", 0.909, 0.7393, 0.254], ["Ti", 0.6886, 0.4067, 0.346], ["O", 0.4293, 0.4337, 0.7589], ["Sm", 0.9038, 0.7316, 0.8213], ["O", 0.1868, 0.0549, 0.963], ["O", 0.6425, 0.8481, 0.2143], ["O", 0.1548, 0.0215, 0.235], ["O", 0.0182, 0.8476, 0.9487], ["O", 0.2911, 0.8168, 0.9403], ["Sm", 0.9976, 0.9247, 0.3094], ["O", 0.619, 0.6176, 0.1526], ["Sm", 0.9761, 0.7227, 0.5217], ["Ti", 0.9665, 0.2517, 0.4204], ["O", 0.0661, 0.8259, 0.6691], ["Sm", 0.8824, 0.2711, 0.1687], ["O", 0.8653, 0.8804, 0.4766], ["O", 0.8048, 0.4652, 0.2373], ["O", 0.1856, 0.4132, 0.6368], ["O", 0.6033, 0.1619, 0.7104], ["O", 0.1297, 0.7848, 0.1488], ["Sm", 0.5957, 0.5499, 0.8047], ["O", 0.5025, 0.654, 0.9291], ["O", 0.3494, 0.6243, 0.1249], ["O", 0.0278, 0.2076, 0.0652], ["Ti", 0.2971, 0.3555, 0.7294], ["Sm", 0.4539, 0.8118, 0.8177], ["O", 0.7779, 0.1273, 0.954], ["O", 0.9213, 0.362, 0.7448], ["O", 0.3645, 0.7478, 0.4459], ["Sm", 0.978, 0.0557, 0.9776], ["O", 0.8034, 0.5652, 0.8528], ["O", 0.814, 0.747, 0.0118], ["Sm", 0.2113, 0.1138, 0.3818], ["O", 0.6757, 0.4108, 0.6969], ["O", 0.4174, 0.4536, 0.5089], ["Sm", 0.2331, 0.8623, 0.5378], ["O", 0.5416, 0.6956, 0.6783], ["O", 0.9338, 0.1293, 0.3395], ["O", 0.5703, 0.9183, 0.958], ["O", 0.6089, 0.0012, 0.4882], ["O", 0.7201, 0.1656, 0.2326], ["O", 0.0161, 0.3406, 0.2937], ["Sm", 0.7371, 0.134, 0.4286], ["O", 0.1114, 0.2502, 0.4929], ["O", 0.1753, 0.4511, 0.0093], ["O", 0.8108, 0.9034, 0.7382], ["O", 0.9017, 0.9421, 0.1291], ["Sm", 0.9512, 0.9886, 0.6176], ["O", 0.5074, 0.0485, 0.21], ["Sm", 0.7224, 0.69, 0.295], ["Sm", 0.5101, 0.7621, 0.087], ["Sm", 0.4939, 0.6232, 0.5139], ["O", 0.1164, 0.7844, 0.4002], ["Sm", 0.5357, 0.3252, 0.6056], ["Sm", 0.6799, 0.0186, 0.8217], ["O", 0.3223, 0.9229, 0.7024], ["Sm", 0.2466, 0.3983, 0.4458], ["O", 0.1845, 0.5327, 0.3256], ["Sm", 0.2587, 0.7022, 0.2877], ["O", 0.6688, 0.5219, 0.4409], ["Sm", 0.4971, 0.9047, 0.3505], ["O", 0.9854, 0.6128, 0.0796], ["O", 0.6026, 0.2733, 0.4271], ["Sm", 0.2516, 0.9331, 0.1017], ["O", 0.3933, 0.3013, 0.0965], ["O", 0.6139, 0.757, 0.4341], ["O", 0.0297, 0.07, 0.7756], ["O", 0.575, 0.4038, 0.2373], ["O", 0.3833, 0.8387, 0.2108], ["O", 0.6274, 0.4305, 0.9627], ["Sm", 0.998, 0.5361, 0.2722], ["O", 0.8207, 0.3306, 0.4303], ["O", 0.821, 0.6704, 0.6358], ["O", 0.3302, 0.2583, 0.3535], ["Sm", 0.7529, 0.316, 0.866], ["Sm", 0.4902, 0.23, 0.2521], ["Sm", 0.0215, 0.4548, 0.8922], ["O", 0.1852, 0.298, 0.8345], ["Ti", 0.9433, 0.7814, 0.0899], ["O", 0.9025, 0.1703, 0.5651], ["O", 0.3529, 0.0009, 0.4592], ["Sm", 0.1826, 0.6503, 0.0088]]}, "run_times": ["r²SCAN and HSE06 on the channel's crystal in our DFT code (8 atoms): 26 s on 16 vCPUs (Intel Xeon).", "melt, quench and vibrations of the glass with PET-MAD, 6 runs (97 atoms): 1,879 to 2,250 s each on 4 vCPUs (AMD EPYC).", "r²SCAN relaxation of the glass in our DFT code, 6 runs (97 atoms): 173 to 703 s each on 16 vCPUs (AMD EPYC, Intel Xeon).", "levels of the glass in our DFT code, once with HSE06 and twice with dielectric-dependent PBE0, 6 runs (97 atoms): 333 to 604 s each on 16 vCPUs (AMD EPYC, Intel Xeon).", "melt and quench of the insulator on the channel with PET-MAD, 10 runs (206 atoms): 610 to 1,361 s each on 16 vCPUs (AMD EPYC, Intel Xeon).", "r²SCAN relaxation of the stack in our DFT code, 10 runs (206 atoms): 108 to 356 s each on 16 vCPUs (AMD EPYC, Intel Xeon)."]}